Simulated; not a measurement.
{"formula": "NiPdRhS4", "space_group": "Imma", "property": "plasma frequency and Fermi velocity", "method": {"name": "r²SCAN", "program": "The DFT code and BoltzTraP2 26.3.1", "known_error": "In our tests on 28 metals, its plasma frequencies missed the measured ones by 13% in the median and were mostly too high, most of all in the magnets Fe and FeSn, at 1.7 and 2.6 times the measured."}, "notes": ["BoltzTraP2 interpolated the bands from 171 irreducible k-points. The sums over the Fermi surface are at 300 K, without spin–orbit coupling. The plasma frequency is Drude's, unscreened. All electrons are taken to have one mean free path λ, which isn't calculated. Correlations that make electrons heavier are left out."], "values": {"plasma_frequency_eV": 2.83, "rms_fermi_velocity_1e5_m_per_s": 3.24, "resistivity_times_mean_free_path_1e-16_ohm_m2": 21.4, "lowest_plasma_frequency_eV": 2.47, "highest_plasma_frequency_eV": 3.24, "resistivity_times_mean_free_path_along_best_axis_1e-16_ohm_m2": 16.5, "resistivity_times_mean_free_path_along_worst_axis_1e-16_ohm_m2": 27.5}, "structure": {"cell": {"a": 6.865, "b": 6.941, "c": 9.794}, "sites": [["Ni", "4c", 0.25, 0.25, 0.25], ["Pd", "4e", 0, 0.25, 0.6256], ["Rh", "4a", 0, 0, 0], ["S", "8h", 0, 0.0288, 0.2404], ["S", "8i", 0.229, 0.25, 0.0175]], "relaxed_in": "r²SCAN", "starting_structure": "a calculated one from the Alexandria database"}, "ground_state": {"method": "r²SCAN", "program": "dft", "energy_above_hull_meV_per_atom": 39, "magnetic_order": "none"}, "notes_on_the_results": {"notes": ["The plasma frequency is 3.24 eV along b, 2.72 along c and 2.47 along a, with a root mean square of 2.83. On their own k-mesh, these sums have 0.49 states per eV and atom at the Fermi level.", "The resistivity times λ is 16.5 × 10⁻¹⁶ Ω m² along b, 23.2 along c and 27.5 along a, with a harmonic mean of 21.4."]}, "run_times": {"this_property": ["r²SCAN single point with band energies, 3 runs (14 atoms, 192 k-points): from 10 s (bands at 58 k-points) to 25 s (bands at 320 k-points) on 16 vCPUs (AMD EPYC), summing to 48 s.", "BoltzTraP2, band interpolation and Boltzmann transport, 2 runs (14 atoms, 6 bands): 3 s (58 irreducible k-points) and 4 s (171 irreducible k-points) on 4 vCPUs (AMD EPYC).", "Together these used 13 vCPU-minutes."]}}